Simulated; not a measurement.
{"film": "amorphous InGaZnO₄ of low density (4.75 g/cm³)", "defect": "an oxygen vacancy", "method": "Plane-wave PAW DFT in VASP 6.6.1, with the potentials In_d, Ga_d_GW, Zn, O and H, at 450 eV, in a periodic amorphous cell of about 72 metal atoms, made self-consistent at the one k-point (¼, ¼, ¼). Each run begins with a rough one in PBEsol, which in a charged cell gives a BRMIX warning, as it starts from neutral atoms. Every run is a single point at a structure that r²SCAN relaxed in our DFT code, in a cell that a learned potential had quenched. A defect's structure is a minimum from a search about one site. It needn't be the lowest there, nor its charge the stable one. The cell has one defect for about 100 O, and a uniform background cancels any charge. Its O are matched to the perfect film's by the least movement, which also names any vacant site, and a distance from the defect is from the nearest of that site and its H. r²SCAN and LAK are meta-GGAs, and HSE06 is a screened hybrid. A quadrupole coupling, as NMR sees it, is C_Q = eQV_zz/h, where V_zz is the largest principal value in size of the electric field gradient at the nucleus, with the atoms at rest and no spin. η is that tensor's asymmetry, from 0 to 1, and near 1 the sign of C_Q means little. Q is 2.85783 for ²H, −25.58 for ¹⁷O, 772 for ¹¹⁵In, 107 for ⁷¹Ga and 122 for ⁶⁷Zn, in mb (Pyykkö, Mol. Phys. 116, 1328, 2018), the last good to 8%. The cores are frozen, so their polarisation is left out. The atoms described are any H, any hydroxyl's O, the nearest metal to any H on metal and, where electrons are trapped, the nearby metal or pair of metals whose spheres gain most s electrons in r²SCAN. Beside an H, those must also match the metals that hold the electrons in our DFT code. If that leaves no O or no metal, the most changed one is added, which is that within 4 Å whose 1s level the defect moves most, up or down. In, Ga and Zn count as bonded to O within 2.65, 2.35 and 2.5 Å, and to H within 2.45, 2.2 and 2.25, and H to O within 1.3.", "film's_making": "The film is modelled by 8 cubic, periodic and stoichiometric cells of 168 atoms, with no surface and no hydrogen of their own. A learned potential cooled each from a melt, at 10 K/ps from 1,900 to 700 K, in a swollen box that it then released, which left it less dense, with wider voids. r²SCAN relaxed the cells to zero pressure, though a cube keeps a shear stress of about 1 GPa, and aged them: it put a vacancy (neutral, and +2) or a proton at each O, or a hydride beside each metal atom, relaxed, undid that and relaxed again, and kept any form that was over 0.04 eV lower with no O–O or metal–metal bond. A wider search can still find lower ones. A sputtered or ALD film isn't made so, and its structure may differ.", "known_errors": "Against PySCF's r²SCAN with all electrons in 11 small molecules, the gradients at In, Ga and Zn were on average 10 to 12% too small with the usual potentials, and 2 to 4% with semicore ones, which free the next s and p shells. With either they were about 4% too small at O, and 3% too large at H. In four cells of amorphous InGaZnO₄, semicore potentials raised In's by 10%, Ga's by 9% and Zn's by 4%. No value here is corrected for that. In five defects' cells with the usual potentials, a cutoff of 600 eV or four k-points moved an element's in r²SCAN by under 1% on average. No larger cell was tried, and no second code has repeated a film.", "lab_check": "Against seven measured couplings of Zn, Ga and O in crystalline oxides and hydroxides, r²SCAN's median miss was 20%, which misses our bar of 15%, LAK's 20% and HSE06's 18%. r²SCAN's were 20 to 26% too small at three Ga, 43% at the one Zn, and up to 17% too large at three O. With semicore potentials, which we tried afterwards, its median miss was 18%. We found none at In or H, or in a film.", "series": "Quadrupole couplings: oxygen vacancies in amorphous InGaZnO₄ of low density (4.75 g/cm³)", "cell": {"name": "cell 2, site 135", "atoms_with_no_defect": "In24 Ga24 Zn24 O96", "side_Å": 13.91, "film's_density_g/cm³": 4.75}, "charge": "0", "metals_about_the_vacant_site_in_the_perfect_film": "GaZn2", "atoms_within_4_Å_of_the_defect_or_described_below,_by_their_numbers_in_this_cell,_xyz_in_Å": "the vacant site: 0.00 0.00 0.00; Ga 38: -0.41 0.29 -1.41; Zn 59: -1.38 0.00 0.93; Zn 55: 2.31 1.37 0.69; O 99: 1.17 0.67 -2.46; O 79: 1.07 2.66 0.00; O 80: -0.91 2.07 -2.09; In 9: -1.03 2.91 -0.15; O 138: -1.99 1.89 1.42; O 75: -1.88 -0.62 -2.38; O 120: -2.97 -1.20 0.47; O 90: -1.53 -0.36 2.85; O 88: 2.61 0.11 2.19; O 147: 3.42 0.36 -0.56; Ga 47: -2.90 -1.75 -1.36; Ga 37: 3.01 0.67 -2.33; Ga 25: 0.70 2.45 -2.97", "nuclei": [{"nucleus": "¹⁷O of atom 75", "is": "the most changed O within 4 Å", "neighbours_(and_how_many_O_each_metal_has)": "Ga at 1.84 Å (4 O), Zn at 1.88 Å (3 O), Ga at 1.98 Å (3 O)", "from_the_defect_Å": 3.1, "in_the_perfect_film": "Ga at 1.85 Å (4 O), Ga at 1.89 Å (4 O), Zn at 1.91 Å (3 O)", "moved_from_there_Å": 0.05, "in_the_perfect_film_in_r²SCAN": {"C_Q_MHz": 5.53, "η": 0.47}, "C_Q_MHz": {"r²SCAN": 5.19, "LAK": 4.82, "HSE06": 5.31}, "η": {"r²SCAN": 0.35, "LAK": 0.37, "HSE06": 0.39}}, {"nucleus": "⁷¹Ga of atom 38", "is": "a metal with a share of the trapped electrons", "neighbours": "O at 1.94, 1.97 and 1.98 Å; nearest metal Zn at 2.55 Å", "from_the_defect_Å": 1.5, "in_the_perfect_film": "O at 1.80, 1.86, 1.89 and 1.90 Å; nearest metal Ga at 2.79 Å", "moved_from_there_Å": 0.35, "s_electrons_gained_in_r²SCAN": 0.13, "in_the_perfect_film_in_r²SCAN": {"C_Q_MHz": 20.0, "η": 0.69}, "C_Q_MHz": {"r²SCAN": -25.5, "LAK": -26.2, "HSE06": -26.8}, "η": {"r²SCAN": 0.6, "LAK": 0.58, "HSE06": 0.58}}, {"nucleus": "⁶⁷Zn of atom 59", "is": "a metal with a share of the trapped electrons", "neighbours": "O at 1.95, 2.04 and 2.04 Å; nearest metal Ga at 2.55 Å", "from_the_defect_Å": 1.67, "in_the_perfect_film": "O at 1.91, 1.92, 2.00 and 2.02 Å; nearest metal Zn at 2.77 Å", "moved_from_there_Å": 0.32, "s_electrons_gained_in_r²SCAN": 0.05, "in_the_perfect_film_in_r²SCAN": {"C_Q_MHz": -21.0, "η": 0.7}, "C_Q_MHz": {"r²SCAN": -19.2, "LAK": -19.7, "HSE06": -20.8}, "η": {"r²SCAN": 0.94, "LAK": 0.92, "HSE06": 0.87}}], "other_atoms_within_4_Å": {"columns": "the atom (and its neighbours), its distance from the defect in Å, C_Q in MHz in the perfect film in r²SCAN, the same here in r²SCAN, LAK and HSE06, and η here in r²SCAN", "rows": ["Zn 55 (4 O) 2.78 -18.0 26.7 27.3 27.4 0.73", "O 99 (Ga3) 2.81 5.19 5.36 5.06 5.48 0.66", "O 79 (InZn2) 2.87 5.16 5.48 5.16 5.62 0.43", "O 80 (InGa2) 3.08 4.02 3.75 3.58 3.82 0.97", "In 9 (5 O) 3.09 -149 -124 -120 -129 0.66", "O 138 (InZn3) 3.09 -2.26 -2.14 -1.99 -2.30 0.69", "O 120 (InGaZn2) 3.24 -1.35 1.57 1.46 -1.62 0.91", "O 90 (GaZn2) 3.26 4.44 4.70 4.39 4.86 0.61", "O 88 (InGaZn2) 3.41 2.66 2.80 2.56 2.81 0.47", "O 147 (InGaZn) 3.48 4.38 4.51 4.04 4.76 0.59", "Ga 47 (4 O) 3.65 17.8 20.1 20.1 21.0 0.72", "Ga 37 (4 O) 3.87 10.8 -9.2 -9.2 -9.6 0.66", "Ga 25 (4 O) 3.92 35.1 32.3 32.4 33.3 0.37"]}, "run_times": ["r²SCAN ground state, with core levels and field gradients, in VASP, 2 runs (167 to 168 atoms): 542 to 651 s each on 16 vCPUs (Intel Xeon).", "LAK ground state, with core levels and field gradients, in VASP (167 atoms): 981 s on 16 vCPUs (Intel Xeon).", "HSE06 ground state, with core levels and field gradients, in VASP (167 atoms): 3,313 s on 16 vCPUs (AMD EPYC)."]}